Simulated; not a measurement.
{"formula": "Ge2Se3S", "space_group": "Cm", "property": "effective masses", "method": {"name": "r²SCAN+rVV10 without spin–orbit coupling or phonons, as the bare bands' conductivity masses, averaged over each edge's carriers at 300 K", "program": "The DFT code and BoltzTraP2 26.3.1", "known_error": "In our tests against HSE06 with spin–orbit coupling, r²SCAN's mean masses were 8% off for the electrons of 12 semiconductors and 13% off for the holes of nine, which were mostly too light."}, "notes": ["A carrier's mass is the harmonic mean over directions.", "The distance to the next band is the least at one k-point, among the states within 0.1 eV of the edge.", "Coordinates of k are in the reciprocal axes of the conventional cell.", "The remaining notes are on the crystal's structure and ground state.", "The gap in r²SCAN+rVV10 is typically 20 to 30% too narrow, by our tests."], "structure": {"cell": {"a": 10.996, "b": 6.062, "c": 6.195, "beta": 124.56}, "sites": [["Ge", "4b", 0, 0.2476, 0], ["Se", "2a", 0.1345, 0, 0.355], ["Se", "2a", 0.3658, 0, 0.081], ["Se", "2a", 0.6286, 0, 0.9065], ["S", "2a", 0.8752, 0, 0.6771]], "relaxed_in": "r²SCAN+rVV10", "starting_structure": "a calculated one from the Open Quantum Materials Database"}, "values": {"electron_mass_mₑ": 0.53, "electron_masses_by_direction_mₑ": {"at 16° from the normal to the bc plane": 0.44, "along b": 0.59, "at 16° from c": 0.6}, "electron_density_of_states_mass_mₑ": 0.52, "effective_density_of_conduction_states_at_300_K_per_cm3": 9.5e+18, "conduction_bottom_at": "zone-boundary point k = (1, 0, 0)", "distance_to_the_next_conduction_band_eV": 1.97, "hole_mass_mₑ": 1.8, "hole_masses_by_direction_mₑ": {"at 11° from c": 1.4, "along b": 1.8, "at 11° from the normal to the bc plane": 2.5}, "hole_density_of_states_mass_mₑ": 2.8, "effective_density_of_valence_states_at_300_K_per_cm3": 1.2e+20, "valence_top_at": "near k = (0.69, 0, −0.65)", "distance_to_the_next_valence_band_eV": 0.19}, "ground_state": {"method": "r²SCAN+rVV10", "program": "dft", "energy_above_hull_meV_per_atom": 43, "magnetic_order": "none"}, "run_times": {"this_property": ["r²SCAN+rVV10 single point with band energies, 2 runs (6 atoms, 60 k-points): 17 s (bands at 1 k-point) and 28 s (bands at 88 k-points) on 4 vCPUs (AMD EPYC).", "r²SCAN+rVV10 single point with band energies, 4 runs (6 atoms, 60 k-points): from 12 s (bands at 259 k-points) to 17 s (bands at 320 k-points) on 16 vCPUs, summing to 61 s.", "BoltzTraP2, band interpolation and Boltzmann transport (6 atoms, 3 bands, 598 irreducible k-points): 6 s on 4 vCPUs (AMD EPYC).", "Together these used 20 vCPU-minutes."]}}